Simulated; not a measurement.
{"formula": "Gd3Rh2Cd3", "space_group": "P-62m", "property": "Mössbauer parameters", "of": {"nucleus": "155Gd"}, "method": {"name": "r²SCAN", "program": "dft", "known_error": "In our tests its isomer shifts missed 17 measured ones by 0.02 mm/s on average, of a range of 0.7."}, "notes": ["The parameters are for atoms at rest. Velocities are for the γ ray of 86.5 keV. The coupling is eQVzz, for the ground level's tabulated quadrupole moment Q of +1270 mb (Stone, IAEA, INDC(NDS)-0833, 2021).", "The isomer shift is against a source in SmPd₃, from the density at the nucleus by a straight line that is fitted to the measured shifts of 17 sites. Thirteen of those sites are in closely related silicides, and none is in an oxide. In our tests on three metals, Vzz was 0.4 to 1.6 times the measured one.", "Spin–orbit coupling is left out, which can move the gradients at and beside Gd. In our tests it moved some heavy elements' by next to nothing, and Bi's in Bi₂Se₃ by over half.", "The gradients are those of the magnetic state, whose order, uneven filling of the orbitals or slight distortion can give a site a gradient or an asymmetry that the structure's symmetry forbids.", "The remaining notes are on the crystal's structure and ground state.", "r²SCAN can choose the wrong magnetic order in a metal."], "structure": {"cell": {"a": 7.522, "c": 3.736}, "sites": [["Gd", "3f", 0.4236, 0, 0], ["Rh", "2d", "1/3", "2/3", 0.5], ["Cd", "3g", 0.7707, 0, 0.5]], "relaxed_in": "r²SCAN", "starting_structure": "a guess, made by putting other elements into another crystal's structure, and relaxing or resizing it with learned potentials"}, "values": {"sites": {"Gd": {"isomer_shift_mm_per_s": 0.24, "quadrupole_coupling_mm_per_s": 5.29, "Vzz_1e21_V_per_m2": 12.0, "asymmetry": 0.08, "Vzz_axis": "at right angles to c"}}}, "ground_state": {"method": "r²SCAN", "program": "dft", "energy_above_hull_meV_per_atom": 1, "magnetic_order": "ferromagnetic"}, "notes_on_the_results": {"notes": ["No hyperfine field is given, since in our tests at Eu and Gd its contact part was 3 to 8 times the whole measured field."]}, "run_times": {"this_property": ["r²SCAN single point with electric field gradients, 2 runs (8 atoms, spin-polarised): 2.0 min (1,377 k-points) and 4.0 min (2,662 k-points) on 16 vCPUs (Intel Xeon)."]}}